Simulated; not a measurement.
{"formula": "Sr4GeSi3", "space_group": "Pmm2", "property": "optical response and colour of a metal", "method": {"name": "r²SCAN", "program": "dft", "known_error": "In our tests on 21 metals, its reflectance near 633 nm missed the measured one by 4 percentage points in the median, but by 19 to 28 in copper, TiN and AuAl₂, and in an earlier test by 38 in VN."}, "notes": ["The spectrum is that of independent particles, without local fields or spin–orbit coupling. The free electrons' damping isn't calculated, but taken as 0.1 eV. The transitions between bands are smeared by 0.1 eV, and their lifetimes, which would smooth peaks and dips, are left out.", "A reflectance is a flat surface's at normal incidence, and the colour is that of its mirror reflection in daylight. They and ε are means over polarisations. The film is free-standing and has that mean ε, and the sunlight is AM1.5G. The sphere is far smaller than the wavelength, and a value for a range is a mean over photon energy.", "The lowest plasmon is taken as the first energy at which ε₁ rises through zero with an ε₂ under 2, or under 5 if that zero is sharp. The strongest peak of energy loss can lie far higher. Over 8 eV ε₁ often grazes zero, so the plasmon can be many eV wide, and another zero could have counted. Its energy hasn't been tested against measurement."], "structure": {"cell": {"a": 4.09, "b": 4.827, "c": 11.322}, "sites": [["Sr", "1a", 0, 0, 0], ["Sr", "1b", 0, 0.5, 0.4979], ["Sr", "1c", 0.5, 0, 0.2746], ["Sr", "1d", 0.5, 0.5, 0.7749], ["Ge", "1a", 0, 0, 0.7042], ["Si", "1b", 0, 0.5, 0.1999], ["Si", "1c", 0.5, 0, 0.5701], ["Si", "1d", 0.5, 0.5, 0.0731]], "relaxed_in": "r²SCAN", "starting_structure": "a guess, made by putting other elements into another crystal's structure, and relaxing or resizing it with learned potentials"}, "values": {"unscreened_plasma_energy_of_free_electrons_eV": 2.23, "least_unscreened_plasma_energy_over_polarisations_eV": 1.36, "polarisation_of_plasmon_and_onset": "along a", "lowest_plasmon_eV": 12.1, "interband_onset_eV": null, "reflectance_percent": {"450 nm": 39, "550 nm": 41, "633 nm": 35, "650 nm": 34}, "permittivity_at_633_nm": {"ε1": 13, "ε2": 7.4}, "interband_ε2": {"0.5 eV": 11, "0.75 eV": 10, "1 eV": 13, "1.25 eV": 6.1, "1.5 eV": 5.4, "2 eV": 8.0, "3 eV": 12, "5 eV": 6.2}, "colour_CIELAB": {"L*": 69, "a*": -6, "b*": 0, "C*": 6}, "sunlight_absorbed_by_an_opaque_piece_percent": 63, "daylight_through_a_10_nm_film_percent": 33, "width_of_hyperbolic_range_eV": 0.0, "absorption_of_a_small_sphere_in_water_um2_per_um3": {"400 to 700 nm": 9.8, "700 to 1350 nm": 7.0}, "mean_interband_ε2_from_800_to_2500_nm": 9.1}, "ground_state": {"method": "r²SCAN", "program": "dft", "energy_above_hull_meV_per_atom": 4, "magnetic_order": "none"}, "notes_on_the_results": {"notes": ["The free electrons' plasma energy is 2.23 eV (3.0 along a, 2.1 along b and 1.4 along c). The plasmon is given for light polarised along a, where the crystal conducts best. That polarisation's ε₁ first rises through zero at 0.71 eV, but with an ε₂ of 14 that is too damped to count as a plasmon. The lowest zero that is sharp, or has little loss, is the plasmon at 12.10 eV.", "Up to 8 eV, the mean ε₂ of the transitions between bands has local peaks of 13 at 0.9 eV, 15 at 2.4 eV and 13 at 3.2 eV. For light polarised along a, the ε₂ of the transitions between bands is already over 1 at 0.3 eV, the lowest energy that is looked at, so no onset is given. A clear window, in which it stays under 1 just above the plasmon, is looked for only where the plasmon lies under 5 eV.", "At 633 nm, by axis, ε is 18 + 13i along a, 7.0 + 3.5i along b and 14 + 6.2i along c. Depending on the polarisation, it reflects 44% along a, 24% along b and 36% along c, a contrast of 20 points.", "Between 0.5 and 5 eV, a small sphere of it in water absorbs with its most prominent peak at 1.34 eV, where its cross-section for each volume is 8.7 μm² per μm³ and ε is 0.23 + 6.0i for the polarisation that absorbs most. By 5 eV that cross-section has risen further, to 85. The sphere's plasmon needs ε₁ near −3.5 and a small ε₂.", "From 3.13 eV to 4.62 eV, ε₁ is negative for one polarisation and positive for another, and that is the widest of several such stretches. But to count as hyperbolic it has to be larger in size than ε₂ in both, and no such range is 0.05 eV wide. Within that stretch it comes nearest at 3.52 eV, where ε is −4.3 + 12i along a, 4.4 + 12i along b and 0.91 + 12i along c."]}, "run_times": {"this_property": ["r²SCAN single point with independent-particle optics (8 atoms, 288 k-points, 82 empty bands): 19 min on 4 vCPUs (AMD EPYC)."]}}